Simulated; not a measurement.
{"formula": "Ti2InC", "space_group": "P6_3/mmc", "property": "a first look at the phonon spectrum and its stability", "method": {"name": "harmonic phonons in a learned potential, starting from the crystal as relaxed in r²SCAN", "program": "the learned potential PET-OMAD", "settings": {"potential": "PET-OMAD"}, "run_in": "PET-OMAD", "by_quantity": ["standard entropy: PET-OMAD, harmonic, on a structure that the potential relaxed and DFT didn't, at 298 K", "heat capacity: PET-OMAD, harmonic, at constant volume, on a structure that the potential relaxed and DFT didn't, at 298 K", "highest phonon at Γ without LO–TO splitting: PET-OMAD, harmonic, on a structure that the potential relaxed and DFT didn't"], "in_general": "The potential, and not DFT, relaxes the crystal. Force constants come from moving each atom in a supercell. A potential has no electric fields or spins, so the LO–TO splitting is missing. In PET-MAD, 14 of 217 non-magnetic crystals known at room temperature have imaginary modes, and nine in ten of the stable ones' entropies lie within 8% of measured ones (CRC Handbook; Robie and Hemingway, 1995). The potential gives the forces, and no DFT is run. Our own scripts relax the crystal, and find the force constants and frequencies at the calculated wavevectors. phonopy interpolates, and the scripts sum over its modes."}, "notes": ["Dispersion: every mode's frequency in cm⁻¹ along three lines from Γ, in the reciprocal axes of the conventional cell, up to the wave that doubles the primitive cell. A point with * is interpolated."], "values": {"has_no_imaginary_phonon_by_a_learned_potential": true, "lowest_optical_phonon_at_Γ_(negative_if_imaginary)_by_a_learned_potential_in_cm⁻¹": 65, "highest_phonon_at_Γ_without_the_LO_shift_by_a_learned_potential_in_cm⁻¹": 652, "lowest_phonon_among_the_waves_that_double_the_cell_(negative_if_imaginary)_by_a_learned_potential_in_cm⁻¹": 41, "most_imaginary_phonon_(negative_or_0_if_there_is_none)_by_a_learned_potential_in_cm⁻¹": 0, "top_of_the_phonon_spectrum_by_a_learned_potential_in_cm⁻¹": 659, "mean_phonon_frequency_by_a_learned_potential_in_cm⁻¹": 314, "ratio_of_the_lowest_phonon_gap's_upper_edge_to_its_lower_(1_if_there_is_no_gap)_by_a_learned_potential": 1.05, "zero-point_energy_by_a_learned_potential_in_meV_per_atom": 58.4, "vibrational_entropy_at_298_K_by_a_learned_potential_in_J/(K·mol_of_atoms)": 22.6, "harmonic_heat_capacity_at_298_K_by_a_learned_potential_in_J/(K·mol_of_atoms)": 20.1}, "structure": {"cell": {"a": 3.132, "c": 14.138}, "sites": [["Ti", "4f", "1/3", "2/3", 0.5785], ["In", "2c", "1/3", "2/3", 0.25], ["C", "2a", 0, 0, 0]], "relaxed_in": "r²SCAN", "starting_structure": "a calculated one from the Materials Project"}, "notes_on_the_results": {"notes": ["Harmonic phonons in the learned potential PET-OMAD, which learned PBEsol, from moving each atom in a supercell at least 10 Å across. The potential itself relaxed the crystal, to 14.66 Å³ per atom, and every value here is for that structure, which DFT didn't relax.", "Stability: no mode is imaginary at the wavevectors that were calculated, and the interpolation finds none between them, though it can miss a weak instability to a uniform strain.", "At Γ the optical modes are at 65 (×2), 82 (×2), 96 (×2), 127, 146, 201, 261 (×2), 264 (×2), 354, 360, 584, 585, 652 (×2) and 652 (×2) cm⁻¹. The whole spectrum's top is 659 cm⁻¹.", "On the zone's boundary, where a wave doubles the cell, the lowest mode at each point is 41 cm⁻¹ at A, 78 cm⁻¹ at M and 78 cm⁻¹ at L. The softest has 60% of its kinetic energy on In and 35% on Ti, and moves the atoms mostly perpendicular to c. In moves furthest.", "Branches, with each element's share of their kinetic energy: 16 from 0 to 311 cm⁻¹ (60% Ti, 37% In); 2 from 326 to 360 cm⁻¹ (99% Ti); 2 from 569 to 588 cm⁻¹ (92% C); 4 from 639 to 659 cm⁻¹ (93% C). The widest gap between them spans 209 cm⁻¹. The lowest gap runs from 311 to 326 cm⁻¹, and the frequency of its upper edge is 1.05 times that of its lower edge.", "The mean frequency is 314 cm⁻¹. By element it is 275 for Ti, 112 for In and 595 for C. At 298 K the root-mean-square displacement along one axis, averaged over all directions, is 0.058 Å for Ti, 0.080 Å for In and 0.064 Å for C.", "The zero-point energy is 58.4 meV per atom, and the vibrational free energy, with it, is 26 meV per atom at 298 K, −71 at 600 K and −256 at 1000 K. At 298 K the entropy is 22.6 and the heat capacity at constant volume 20.1 J/(K·mol of atoms), which is 80% of 3R. These leave out anharmonicity, thermal expansion and any part of the electrons or spins.", "Along (ζ, 0, 0), ζ = 0: 0 (×3), 65 (×2), 82 (×2), 96 (×2), 127, 146, 201, 261 (×2), 264 (×2), 354, 360, 584, 585, 652 (×2), 652 (×2); ζ = 1/8*: 52, 57, 69, 75, 78, 114, 114, 119, 142, 152, 155, 192, 265, 266, 275, 279, 349, 355, 585, 587, 646, 646, 649, 649; ζ = 1/4*: 71, 76, 103, 104, 112, 123, 171, 173, 177, 190, 222, 228, 270, 271, 296, 301, 338, 345, 584, 587, 641, 641, 644, 644; ζ = 3/8*: 77, 78, 120, 124, 131, 135, 214, 220, 220, 222, 264, 267, 268, 269, 308, 310, 333, 340, 576, 579, 641, 641, 649, 651; ζ = 1/2: 78 (×2), 122, 123, 142 (×2), 234, 245, 251, 252, 254, 254, 271 (×2), 308, 311, 335, 343, 571, 574, 640, 641, 656, 658.", "Along (ζ, ζ, 0), ζ = 0: as above; ζ = 1/6: 81, 85, 110, 113, 117, 123, 182, 190, 194, 197, 241, 247, 273, 275, 300, 305, 334, 340, 582, 586, 640, 640, 646, 646; ζ = 1/4*: 103, 105, 122, 124, 132, 132, 226, 226, 245, 247, 267, 272, 292, 293, 303, 308, 328, 330, 573, 574, 650, 650, 651, 653; ζ = 1/3: 122 (×2), 122 (×2), 130, 130, 243, 247, 267 (×2), 269 (×2), 298 (×2), 303 (×2), 326, 329, 569, 569, 655 (×2), 658 (×2); ζ = 1/2: 78 (×2), 122, 123, 142 (×2), 234, 245, 251, 252, 254, 254, 271 (×2), 308, 311, 335, 343, 571, 574, 640, 641, 656, 658.", "Along (0, 0, ζ), ζ = 0: as above; ζ = 1/8*: 11 (×2), 18, 62 (×2), 84 (×2), 96 (×2), 119, 153, 200, 261 (×2), 264 (×2), 354, 360, 584, 585, 652 (×2), 652 (×2); ζ = 1/4*: 21 (×2), 37, 57 (×2), 86 (×2), 95 (×2), 105, 164, 196, 262 (×2), 264 (×2), 355, 359, 584, 585, 652 (×4); ζ = 3/8*: 31 (×2), 49 (×2), 55, 89, 89 (×2), 94 (×2), 174, 191, 262 (×2), 263 (×2), 356, 358, 584, 584, 652 (×4); ζ = 1/2: 41 (×4), 72 (×2), 92 (×4), 184 (×2), 263 (×4), 357 (×2), 584 (×2), 652 (×4)."]}, "run_times": {"this_calculation": ["The learned potential PET-OMAD, relaxation, and finite-displacement phonons in a supercell (192 atoms, 48 displacements): 41 s on 4 vCPUs (AMD EPYC).", "phonopy, phonon spectrum and thermal properties from given force constants (8 atoms): 2 s on 4 vCPUs (AMD EPYC).", "phonopy, phonon dispersion from given force constants (8 atoms): 2 s on 4 vCPUs (AMD EPYC).", "Together these used 3.0 vCPU-minutes."]}}